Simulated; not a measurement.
{"formula": "Sr6MgZn2", "space_group": "Immm", "property": "electric field gradients and quadrupole couplings", "method": {"name": "r²SCAN", "program": "dft", "known_error": "These runs use the DFT code's usual PAW data, as the ground state did."}, "notes": ["The gradients are for atoms at rest. Vzz is the tensor's principal value of largest size. A coupling is the size of eQVzz/h, for the isotope's tabulated quadrupole moment Q (Stone, IAEA, INDC(NDS)-0833, 2021). A site's number counts its element's sites in the structure's order.", "The gradients are those of the magnetic state, whose order, uneven filling of the orbitals or slight distortion can give a site a gradient or an asymmetry that the structure's symmetry forbids. Where it makes a site's atoms differ, the largest is given. An NQR line leaves out the hyperfine field of that order, which would split it.", "The remaining notes are on the crystal's structure and ground state.", "r²SCAN can give a metal moments that are too large, or that the real one lacks, and can choose the wrong order."], "caution": "Some of these results are doubtful; see the notes after them.", "values": {"sites": {"Sr1": {"Vzz_1e21_V_per_m2": -3.33, "asymmetry": 0.94, "isotope": "87Sr", "quadrupole_coupling_size_MHz": 24.6, "highest_NQR_line_MHz": 3.79}, "Sr2": {"Vzz_1e21_V_per_m2": -0.81, "asymmetry": 0.57, "isotope": "87Sr", "quadrupole_coupling_size_MHz": 6.0, "highest_NQR_line_MHz": 0.973}, "Sr3": {"Vzz_1e21_V_per_m2": -4.88, "asymmetry": 0.18, "isotope": "87Sr", "quadrupole_coupling_size_MHz": 36.0, "highest_NQR_line_MHz": 5.98}, "Mg1": {"Vzz_1e21_V_per_m2": -0.26, "asymmetry": 0.49, "isotope": "25Mg", "quadrupole_coupling_size_MHz": 1.26, "highest_NQR_line_MHz": 0.362}, "Mg2": {"Vzz_1e21_V_per_m2": 0.45, "asymmetry": 0.73, "isotope": "25Mg", "quadrupole_coupling_size_MHz": 2.19, "highest_NQR_line_MHz": 0.605}, "Zn1": {"Vzz_1e21_V_per_m2": -1.2, "asymmetry": 0.14, "Vzz_axis": "along a", "isotope": "67Zn", "quadrupole_coupling_size_MHz": 3.53, "highest_NQR_line_MHz": 1.06}, "Zn2": {"Vzz_1e21_V_per_m2": 2.93, "asymmetry": 0.44, "Vzz_axis": "along a", "isotope": "67Zn", "quadrupole_coupling_size_MHz": 8.64, "highest_NQR_line_MHz": 2.5}}}, "structure": {"cell": {"a": 10.828, "b": 11.301, "c": 11.927}, "sites": [["Sr", "8l", 0, 0.1904, 0.2441], ["Sr", "8m", 0.3167, 0, 0.3328], ["Sr", "8n", 0.2831, 0.1798, 0], ["Mg", "2a", 0, 0, 0], ["Mg", "2c", 0.5, 0.5, 0], ["Zn", "4g", 0, 0.322, 0], ["Zn", "4j", 0.5, 0, 0.1084]], "relaxed_in": "r²SCAN", "starting_structure": "a calculated one from the Alexandria database"}, "ground_state": {"method": "r²SCAN", "program": "dft", "energy_above_hull_meV_per_atom": null, "magnetic_order": "ferromagnetic", "kind_of_order_is_decided_in_this_method": false}, "notes_on_the_results": {"notes": ["At Zn1, a coarser mesh of k-points changes the gradient by 7%.", "At Sr1, Sr2, Sr3, Mg1 and Mg2, a coarser mesh of k-points may change the gradient by up to a quarter, or by 0.04 × 10²¹ V/m² where it is small.", "Where the asymmetry is near 1, Vzz's sign and axis say little.", "The remaining notes are on the crystal's structure and ground state.", "The magnetic order is undecided, since the lowest states are too close to rank with confidence.", "We don't give the energy above the hull, which is in doubt."]}, "run_times": {"this_property": ["r²SCAN single point with electric field gradients (18 atoms, 256 k-points, spin-polarised): 6.5 min on 16 vCPUs (Intel Xeon).", "r²SCAN single point with electric field gradients on a coarser k-mesh as a check (18 atoms, 5×5×5 k-mesh, spin-polarised): 3.5 min on 16 vCPUs (Intel Xeon).", "Together these used 2.7 vCPU-hours."]}}